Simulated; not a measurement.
{"material": "amorphous Si₃₄Ge₈Se₅₈", "nominal_atomic_percent": {"Ge": 8.0, "Se": 58.0, "Si": 34.0}, "how_its_cells_were_made": "A learned potential (a NEP) cooled 6 melts of about 100 atoms (starting temperature 1200 K) at 0.7 K/ps, under 0.3 GPa, and another, PET-MAD, annealed them. VASP, in r²SCAN+rVV10 without spin, then relaxed each glass's atoms and volume at 0 K. The melts were cooled under a load, which was chosen to bring six trial glasses near their measured densities. So fast a quench leaves more disorder than a real glass has, and the composition may really crystallise or unmix.", "cell": "Number 3 of 6. One cell's values scatter about the glass's.", "atoms_in_the_cell": {"Ge": 8, "Se": 58, "Si": 34}, "structure": {"method": "A learned potential's quench, last relaxed in r²SCAN+rVV10 by our DFT code.", "cubic_cell_side_angstrom": 14.315, "positions_angstrom": {"Ge": [[10.75, 14.0, 1.12], [9.37, 2.9, 1.48], [0.83, 9.11, 6.78], [8.84, 4.27, 11.77], [4.73, 9.26, 11.33], [12.54, 2.85, 5.08], [9.32, 5.45, 1.78], [10.21, 0.74, 9.97]], "Se": [[2.87, 6.09, 5.64], [10.63, 12.68, 9.85], [1.13, 13.64, 8.34], [7.56, 7.47, 10.13], [11.81, 13.93, 6.72], [7.21, 12.06, 7.86], [5.06, 6.55, 12.74], [4.88, 8.03, 3.45], [2.16, 0.34, 11.73], [3.9, 11.47, 9.99], [6.04, 8.13, 6.74], [9.55, 10.44, 1.37], [3.07, 2.37, 7.29], [13.42, 2.46, 7.86], [13.64, 10.72, 5.86], [7.48, 11.34, 11.24], [0.44, 3.63, 4.38], [11.01, 1.53, 2.61], [6.79, 11.04, 4.14], [7.87, 0.4, 5.83], [12.54, 5.28, 1.28], [4.37, 1.87, 0.17], [12.09, 8.44, 3.42], [9.98, 9.65, 8.51], [6.32, 3.89, 6.19], [0.36, 5.77, 8.34], [7.23, 2.79, 12.72], [13.39, 12.74, 12.71], [10.34, 11.8, 4.5], [13.96, 8.57, 14.01], [13.97, 1.59, 14.12], [4.28, 13.2, 6.28], [13.92, 5.1, 12.36], [2.59, 6.5, 1.05], [10.16, 9.31, 12.33], [5.44, 0.2, 10.27], [4.99, 12.53, 13.4], [8.78, 8.16, 4.26], [6.95, 5.06, 2.4], [11.6, 5.16, 5.3], [3.71, 7.56, 9.4], [11.13, 3.56, 11.7], [11.2, 6.62, 10.41], [1.5, 9.47, 3.0], [2.86, 9.53, 12.92], [13.26, 11.77, 2.22], [0.49, 9.4, 9.17], [0.85, 0.28, 5.05], [5.14, 13.85, 2.69], [2.62, 4.36, 11.0], [3.7, 2.94, 3.58], [8.93, 6.05, 13.47], [1.93, 13.17, 0.94], [3.01, 9.9, 6.34], [8.19, 1.8, 9.22], [9.25, 5.02, 7.86], [8.52, 13.84, 0.22], [5.82, 4.36, 9.58]], "Si": [[0.81, 7.83, 1.57], [1.34, 7.35, 9.65], [0.77, 6.73, 6.31], [13.69, 10.05, 3.67], [9.69, 8.32, 10.3], [8.9, 1.65, 13.8], [4.05, 14.0, 0.6], [1.45, 6.22, 11.72], [12.22, 0.22, 13.55], [4.06, 8.03, 5.58], [9.25, 2.72, 7.31], [8.01, 2.63, 5.21], [8.82, 11.45, 9.37], [7.96, 5.25, 9.73], [4.4, 5.71, 10.7], [10.63, 1.39, 12.24], [7.4, 2.85, 2.85], [4.67, 2.43, 5.6], [11.0, 11.95, 2.33], [3.98, 13.3, 11.55], [2.49, 0.24, 6.71], [13.75, 5.6, 4.72], [6.05, 12.38, 9.77], [6.64, 8.81, 4.66], [12.84, 6.59, 13.74], [10.81, 7.13, 12.63], [0.81, 14.03, 13.49], [11.29, 1.53, 7.92], [5.67, 0.38, 5.17], [2.9, 7.3, 13.24], [13.47, 6.75, 2.75], [8.86, 10.34, 3.56], [5.31, 1.81, 2.37], [13.95, 0.36, 6.96]]}}, "density": {"method": "The volume that VASP's r²SCAN+rVV10 gave after the learned potential's quench.", "known_error": "It was about 4% under the measured density in 32 chalcogenide glasses and films.", "g_per_cm3": 3.46}, "thermal_conductivity": {"method": "Calculated by the harmonic theory of Allen and Feldman, in r²SCAN+rVV10 without spin, by our plane-wave PAW DFT code. That relaxed the cell's atoms again at its volume, to 0.003 eV/Å, and found its force constants by perturbation theory, at 300 eV and Γ. They were interpolated to 4×4×4 wavevectors, with the long-ranged forces of the Born charges. A mode's diffusivity sums its couplings to the others by the heat flux, and we gave that sum's delta function a Gaussian's standard deviation of 0.52 meV, which is four spacings of the lower half of the modes. The modes have Bose–Einstein statistics, and the structure is frozen at every temperature. Anharmonicity, the long free paths of sound waves, any electrons' heat and a film's interfaces are left out.", "known_error": "It usually reads low, and it failed its check on changes. For about 35 chalcogenide glasses and films at room temperature, it gave a median of about 0.75 of the measured value, and 0.6 to 1.15 for eight in ten. Most bulk selenides read about 0.7, as did Ge₂Sb₂Te₅, the best-measured film, while one laboratory's films and two Te-rich glasses mostly read high. It followed the changes among bulk Ge–Ga–Se glasses, but among like tellurides it did worse than assuming none. Other temperatures are unchecked, and many such glasses soften or crystallise below 600 K.", "at_300_k_w_per_m_k": 0.174, "along_x_y_and_z_at_300_k_w_per_m_k": [0.228, 0.127, 0.168], "by_temperature_w_per_m_k": {"100 K": 0.142, "150 K": 0.157, "200 K": 0.165, "250 K": 0.171, "300 K": 0.174, "400 K": 0.177, "500 K": 0.179, "600 K": 0.18}}, "dielectric_response": {"method": "Perturbation theory in r²SCAN+rVV10 by our DFT code, on one shifted k-point, with the ions' part from the harmonic modes at Γ. One soft mode can dominate that part in a cell.", "known_error": "These weren't checked against measurements, and defect levels in a quenched cell's gap can inflate them. In 99 chalcogenide cells the electronic constant was a median 6% above that of a method in VASP, and the static one 9%.", "electronic_dielectric_constant": 6.05, "static_dielectric_constant": 9.46, "mean_born_charges_e": {"Ge": 1.5, "Se": -1.27, "Si": 1.81}}, "run_times": ["r²SCAN+rVV10 relaxation, perturbation theory with a field and Allen–Feldman sums in our DFT code (100 atoms): 772 s on 16 vCPUs (AMD EPYC)."]}